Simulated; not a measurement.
{"formula": "Sr3CaPa2N6", "space_group": "C2/m", "property": "orbital make-up of the electronic states", "method": {"name": "r²SCAN, with Löwdin's projections of the states", "program": "our DFT code", "known_error": "In our tests on 61 crystals, our DFT code and VASP agreed within 0.05 eV on a centre and 1 point on a share nine times in ten, but another choice of orbitals often changes a share by 10 to 60% of itself, and typically moves a centre by 0.1 eV, or by 0.3 for an early metal's d and 0.7 for a metal's p."}, "notes": ["Our DFT code projects the states on free atoms' orbitals, made orthogonal by Löwdin's method, and our own script averages over energy, so counts and shares are approximate.", "A shell's centre is the mean energy of the middle 80% of its filled states, over all its element's atoms, and its marks are the means around their 10% and 90% points. Its count includes its share of the bonds, so a formally empty shell has one too.", "What a shell has below the lowest energy that is counted, as in the 2s bands of N, O and F, is left out, so its count can be short.", "Energies are from the valence-band top, and states are counted down to −12 eV. A shell may have gaps between its marks, so its centre is a mean and needn't be a level. Weight in a distant band can pull a mark far out, and the centre too.", "In reality the 5f states of Pa are much changed by spin–orbit coupling and by correlation, which are left out, so their figures are only a rough guide.", "The shares of the highest filled and the lowest empty state are means over any states that are degenerate with them. Those within 0.3 eV can differ, since a flatter band nearby can outweigh that state.", "The rest of the states lies in shells that aren't named, such as most elements' outer s, or in no orbital, as between the atoms. Most metals' empty p shells aren't projected on, so their neighbours' counts and shares take in part of that weight.", "The empty d shells of Sr and Ca are projected on for the shares, and not for the counts.", "The d shells of Sr, Ca and Pa are wide enough to take in part of the neighbours' states, so their weight in the filled states can be too high.", "The remaining notes are on the crystal's structure and ground state.", "Few compounds of Pa have been made, so a missing competing phase is likelier than usual.", "The gap in r²SCAN is typically 20 to 30% too narrow, by our tests.", "With spin–orbit coupling a gap in r²SCAN is usually too narrow, so it needn't be nearer the real one than the gap without."], "structure": {"cell": {"a": 15.661, "b": 3.642, "c": 7.311, "beta": 104.75}, "sites": [["Sr", "2a", 0, 0, 0], ["Sr", "4i", 0.3384, 0, 0.6659], ["Ca", "2c", 0, 0, 0.5], ["Pa", "4i", 0.3359, 0, 0.1751], ["N", "4i", 0.1675, 0, 0.6204], ["N", "4i", 0.1809, 0, 0.0547], ["N", "4i", 0.4786, 0, 0.2442]], "relaxed_in": "r²SCAN", "starting_structure": "a calculated one from the Alexandria database"}, "values": {"filled_shells": {"Pa 6d": {"electrons_per_atom": 2.2, "centre_eV": -2.45, "lower_mark_eV": -7.6, "upper_mark_eV": -1.1}, "Pa 5f": {"electrons_per_atom": 1.6, "centre_eV": -1.28, "lower_mark_eV": -4.4, "upper_mark_eV": -0.4}, "N 2p": {"electrons_per_atom": 4.3, "centre_eV": -1.54, "lower_mark_eV": -2.8, "upper_mark_eV": -0.5}}, "shares_within_0.3_eV_of_the_valence_band_top_percent": {"N 2p": 71, "Pa 5f": 9, "Sr 4d": 6, "Ca 3d": 2, "Pa 6d": 1, "the rest": 10}, "shares_within_0.3_eV_of_the_conduction_band_bottom_percent": {"Sr 4d": 53, "Pa 6d": 25, "Pa 5f": 13, "Ca 3d": 4, "N 2p": 3, "the rest": 3}, "shares_of_the_highest_filled_state_percent": {"N 2p": 81, "Pa 5f": 4, "the rest": 15}, "shares_of_the_lowest_empty_state_percent": {"Sr 4d": 57, "Pa 6d": 28, "Ca 3d": 5, "Pa 5f": 5, "N 2p": 2, "the rest": 3}}, "ground_state": {"method": "r²SCAN", "program": "our DFT code", "energy_above_hull_meV_per_atom": 29, "magnetic_order": "none"}, "run_times": {"this_property": ["Our DFT code, r²SCAN single point with density of states, 2 runs (12 atoms, 196 k-points, 2,048-point k-mesh for the density of states): 51 to 81 s each on 16 vCPUs (Intel Xeon).", "Of these, the runs added for the analysis of the shells (methods run: r²SCAN) used 14 vCPU-minutes.", "Of these, the runs added for the analysis of the band edges (methods run: r²SCAN) used 22 vCPU-minutes.", "A calculation may also rest on runs that weren't added for it."]}}